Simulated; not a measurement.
{"formula": "Y6CO5", "space_group": "C2/m", "property": "orbital make-up of the electronic states", "method": {"name": "r²SCAN, with Löwdin's projections of the states", "program": "our DFT code", "known_error": "In our tests on 61 crystals, our DFT code and VASP agreed within 0.05 eV on a centre and 1 point on a share nine times in ten, but another choice of orbitals often changes a share by 10 to 60% of itself, and typically moves a centre by 0.1 eV, or by 0.3 for an early metal's d and 0.7 for a metal's p."}, "notes": ["Our DFT code projects the states on free atoms' orbitals, made orthogonal by Löwdin's method, and our own script averages over energy, so counts and shares are approximate.", "A shell's centre is the mean energy of the middle 80% of its filled states, over all its element's atoms, and its marks are the means around their 10% and 90% points. Its count includes its share of the bonds, so a formally empty shell has one too.", "What a shell has below the lowest energy that is counted, as in the 2s bands of N, O and F, is left out, so its count can be short.", "Energies are from the Fermi level, and states are counted down to −12 eV. A shell may have gaps between its marks, so its centre is a mean and needn't be a level. Weight in a distant band can pull a mark far out, and the centre too.", "Densities of states are of both spins, and are converged to about 5%, except beside narrow peaks and in dips. Those at the Fermi level are averaged over about 0.1 eV, so beside a steep edge they take in its tail.", "The rest of the states lies in shells that aren't named, such as most elements' outer s, or in no orbital, as between the atoms. Most metals' empty p shells aren't projected on, so their neighbours' counts and shares take in part of that weight.", "The d shell of Y is wide enough to take in part of the neighbours' states, so its weight in the filled states and at the Fermi level can be too high."], "values": {"filled_shells": {"Y 4d": {"electrons_per_atom": 1.8, "centre_eV": -4.05, "lower_mark_eV": -7.8, "upper_mark_eV": -0.4}, "C 2p": {"electrons_per_atom": 3.3, "centre_eV": -3.04, "lower_mark_eV": -3.3, "upper_mark_eV": -2.8}, "O 2p": {"electrons_per_atom": 4.9, "centre_eV": -6.5, "lower_mark_eV": -7.3, "upper_mark_eV": -5.9}}, "states_at_the_fermi_level_per_eV_per_atom": 0.26, "mean_states_per_eV_per_atom_in_ranges_from_the_fermi_level": {"−1.5 to 0 eV": 0.19, "−0.3 to 0 eV": 0.26, "0 to 0.3 eV": 0.28, "0 to 1.5 eV": 0.4}, "shares_at_the_fermi_level_percent": {"Y 4d": 86, "O 2p": 8, "C 2p": 2, "the rest": 3}, "states_at_the_fermi_level_per_eV_per_atom_of_its_element": {"Y 4d": 0.46, "C 2p": 0.064, "O 2p": 0.052}}, "structure": {"cell": {"a": 5.931, "b": 10.283, "c": 5.945, "beta": 109.42}, "sites": [["Y", "4i", 0.2473, 0, 0.7542], ["Y", "8j", 0.2464, 0.1643, 0.2463], ["C", "2a", 0, 0, 0], ["O", "2d", 0, 0.5, 0.5], ["O", "4g", 0, 0.333, 0], ["O", "4h", 0, 0.1641, 0.5]], "relaxed_in": "r²SCAN", "starting_structure": "a calculated one from the Alexandria database"}, "ground_state": {"method": "r²SCAN", "program": "our DFT code", "energy_above_hull_meV_per_atom": 83, "magnetic_order": "none"}, "notes_on_the_results": {"notes": ["Within 1.5 eV of the Fermi level the density of states, per eV and atom and averaged over about 0.1 eV, is highest (0.49) at +1.15 eV. Within 1.5 eV of the Fermi level it is lowest (0.11) at the lower end of that range."]}, "run_times": {"this_property": ["Our DFT code, r²SCAN single point with density of states (12 atoms, 7×7×7 k-mesh, 2,352-point k-mesh for the density of states): 34 s on 16 vCPUs (AMD EPYC)."]}}